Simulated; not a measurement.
{"formula": "CePuAl4", "space_group": "F-43m", "property": "magnetic ground state among collinear orders", "method": {"name": "r²SCAN", "program": "dft", "known_error": "On compounds of Ce, Yb and the actinides in our tests, it told rightly whether a magnet has a net moment or is an antiferromagnet in 29 of 41, and gave moments to 30 of 43 that have no magnetic order."}, "notes": ["The moments are spins alone, and a site's is that within a sphere whose radius is about 0.4 of its atom's shortest bond.", "The values with spin–orbit coupling rest on a further run, with no atom moved and the spins started along c. All the others leave it out. A small change in Ce's spin doesn't show that the coupling matters little.", "The polarisation is averaged over about 0.1 eV.", "r²SCAN leaves the 4f electron of trivalent Ce at the Fermi level, which can make an insulator a metal. A partly filled 4f shell has several states in r²SCAN, and a calculation can end in one that is up to 0.1 eV per atom above the lowest.", "A partly filled 5f shell has several states in r²SCAN, and a calculation can end in one that is up to 0.1 eV per atom above the lowest, with another gap and another ranking of the magnetic orders. In our tests, r²SCAN's volumes for metals with moments on plutonium ran from 6% too small to 10% too large.", "The moments on plutonium are the spins alone, without the orbital moment, which opposes the spin and is usually as large or larger. The real moments on plutonium, and their order, may be quite different, and in many such metals they vanish. With five 5f electrons plutonium's real moment is about 1 μB at most, and with six it is zero, so a larger spin here doesn't mean a larger real moment.", "DFT can miss strong correlation in the 5f bands of plutonium, so the real states at the Fermi level may be quite different.", "r²SCAN can give a metal moments that are too large, or that the real one lacks, and can choose the wrong order.", "The moment on Ce is the spin alone, without the orbital moment, which opposes the spin and is usually larger."], "caution": "Some of these results are doubtful; see the notes after them.", "structure": {"cell": {"a": 7.882}, "sites": [["Ce", "4a", 0, 0, 0], ["Pu", "4c", 0.25, 0.25, 0.25], ["Al", "16e", 0.6249, 0.6249, 0.6249]], "relaxed_in": "r²SCAN", "starting_structure": "a calculated one from the Alexandria database"}, "values": {"magnetic_order": "ferromagnetic", "kind_of_order_is_decided_in_this_method": false, "net_moment_μB_per_formula_unit": 6.93, "magnetisation_T": 0.66, "site_moments_μB": {"Ce": 0.87, "Pu": 5.25}, "spin_polarisation_at_fermi_level_percent": 29, "with_spin_orbit": {"sizes_of_spin_moments_μB": {"Ce": 0.84, "Pu": 5.02}, "net_spin_moment_μB_per_formula_unit": 6.62}, "without_it_on_the_same_k_points": {"sizes_of_spin_moments_μB": {"Ce": 0.84, "Pu": 5.24}, "net_spin_moment_μB_per_formula_unit": 6.85}, "list_of_orders_from_another_structure_or_filling": [{"order": "spins opposed in half of the Pu–Pu pairs at 5.58 Å and 3/4 of the Ce–Pu pairs at 6.54 Å", "energy_meV_per_magnetic_atom": -8.8}, {"order": "spins opposed in 2/3 of the Pu–Pu pairs at 5.58 Å and half of the Ce–Pu pairs at 6.54 Å (0.7 μB on Ce)", "energy_meV_per_magnetic_atom": -7.4}, {"order": "spins opposed in half of the Pu–Pu pairs at 5.58 Å and 7/12 of the Ce–Pu pairs at 6.54 Å", "energy_meV_per_magnetic_atom": -2.6}, {"order": "parallel spins", "energy_meV_per_magnetic_atom": 0}]}, "ground_state": {"method": "r²SCAN", "program": "dft", "energy_above_hull_meV_per_atom": 0}, "notes_on_the_results": {"notes": ["By their coarse meshes of k-points, the list's energies can be several meV off.", "The runs in the list of orders had another structure, spin state or filling of the orbitals than the ground state, so their energies don't measure the coupling of its spins.", "The magnetic order is undecided, since an order that lay near or below parallel spins in rougher runs has no final run on this structure. The values are for the lowest that has one.", "This is the lowest state found from six collinear starts. The list's distances and energies, per Ce or Pu atom, are from rougher runs with fewer k-points, on the structure to which parallel spins first relaxed. With the two compared states relaxed and with the full k-points, the best other state lies 21 meV per Ce or Pu atom higher. The list leaves out further states, from +39 up.", "Parallel spins gain 37 meV per Ce or Pu atom by a distortion that changes the crystal's symmetry, to which an opposed order led. Much of that gain may come from another filling of the f orbitals, and not from the atoms' moves.", "A distortion to a lower symmetry strains the crystal by up to 0.9% and shifts atoms by up to 0.06 Å, which is averaged out in the structure that is given.", "Another order, which lay 7.4 meV per Ce or Pu atom below parallel spins in the rougher runs, has no final run on this state's structure. So their lead may be smaller.", "Spin–orbit coupling takes the ground state's density of states at the Fermi level from 0.70 to 0.91 per eV per atom. So large a change may come from a sharp peak, and is then unreliable."]}}